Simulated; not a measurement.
{"material": "amorphous SiO₂/largely crystalline HfO₂ with an oxide layer of Rb", "family": "dipole layers between amorphous silica and largely crystalline hafnia", "design": {"dopant": "Rb", "codopant": null, "share": 50}, "added_cations_1e14_per_cm2": {"Rb": 7.26}, "method": "Learned potentials made this structure. NEP89 quenched the two films, and PET-MAD relaxed them, and then, with every mass set to 25 u, melted the middle of the stack at 5000 K, held it at 3200 K for 4.5 ps, cooled it to 1400 K in 9 ps and then to 100 K, and relaxed it. r²SCAN at 500 eV (PAW, Γ point, dipole correction) then relaxed it for up to 12 steps, towards 0.12 eV/Å. Atoms tagged 0 stayed where the potentials put them, and those tagged 2 moved as one body. The undoped stacks' and crystalline oxides' values were calculated beforehand in the DFT code, with the same PAW files. A threshold shift is the vacuum step of a blank, which is the same stack with a layer of HfO₂, less this stack's.", "check_against_measurements": "This method missed its check: for six elements, differences between mean shifts were 0.32 V off, where 0.25 was allowed and predicting no change gives 0.44. That supports a large change's direction, and not its size. The other quantities are unchecked. No measured shift was compared for Rb.", "limits": "There is no silicon channel, gate metal or fixed charge, and the layer was put at the interface by hand. The potentials have no explicit long-range electrostatics. PET-MAD's energies favour large dipoles more than r²SCAN's do, so it probably exaggerates differences between layers. The slab's free faces can set its gap. The melt's height is fixed by an assumed volume for each oxide, which the added thickness mostly repeats.", "note": "This is one small glass. Its step scatters from glass to glass by 0.6 to 1.2 V, depending on the layer, so only the mean of many is a prediction. A state's shares are as the DFT code divides it among the atoms, and another division would give other shares.", "zero_of_the_shifts": "The blank only adds HfO₂ to HfO₂, which should shift nothing, yet its vacuum step lies 0.26 ± 0.05 V from that of the stack with no layer, for an unknown cause. So the zero of these shifts is unsure by about that much, and those from the blank were mostly more negative than the measured ones.", "threshold_shift_of_all_cells_V": {"mean": -2.166, "standard_error": 0.126, "cells": 112, "mean_from_the_stack_with_no_layer": -1.906}, "left_out_of_the_mean_because": "the gap was under 0.2 eV", "r2SCAN": {"vacuum_step_hafnia_less_silica_eV": 3.725, "slab_gap_eV": 0.082, "highest_filled_state_shares": {"Si": 0.0, "O": 0.93, "Hf": 0.04, "Rb": 0.03}, "lowest_empty_state_shares": {"Si": 0.31, "O": 0.66, "Hf": 0.0, "Rb": 0.03}, "threshold_shift_V": -5.747, "largest_force_left_eV_per_angstrom": 0.654, "dopants": {"Rb": {"effective_coordination_number": 3.56, "oxygen_bond_angstrom": 2.744, "share_of_its_oxygens_on_Si": 0.32, "share_of_its_oxygens_on_Hf": 0.68}}, "Si_O_Si_bridges": 46, "oxygens_on_one_Si": 3, "O_O_bonds": 0}, "structure_from_the_learned_potentials": {"cell_angstrom": [10.5, 10.5, 30.0], "elements": "Si O Si O Si O Si Si O O O Si O Si O O O Si O O O O Si O Si O O O O Si O O O O O O Si Si Si Si Si O O O O O Si O O O O O O O O O Si O O O Si Si O O O Si O Si O O Si Si O O Hf Hf O O Hf O Hf O O O O Hf Hf O Hf O Hf O O Hf O O O O O Hf O Hf O O O O Hf O O O O Hf O O Hf O O Hf Hf O O Hf O Hf Hf O Hf O O O Hf O O O Hf O O O O O O Hf Hf O Rb O O Rb O Rb Rb Rb Rb Rb Rb O", "tags": "010100001111110111111101100110010010111010000111100000100001010011010010121221122121122112221112211121211111221211112211122212121221221222121222111111111111", "positions_angstrom": [[3.743, 9.258, 7.546], [4.736, 3.944, 11.103], [0.996, 9.025, 6.705], [1.675, 3.021, 12.129], [5.669, 6.847, 7.713], [3.729, 0.395, 7.76], [1.188, 6.043, 6.386], [9.689, 3.949, 6.154], [7.589, 9.777, 12.865], [1.917, 8.276, 12.704], [7.37, 5.378, 11.117], [8.71, 1.346, 9.581], [2.066, 5.574, 11.895], [1.578, 4.282, 11.033], [6.398, 7.084, 9.138], [5.764, 7.338, 12.162], [10.296, 6.596, 12.62], [6.538, 6.105, 12.652], [0.194, 4.606, 10.26], [8.796, 0.136, 10.607], [7.882, 6.217, 13.553], [9.956, 5.071, 14.888], [3.985, 4.706, 6.507], [6.802, 2.931, 12.221], [9.398, 5.528, 13.52], [5.349, 4.508, 5.581], [6.988, 3.467, 7.415], [8.643, 2.812, 10.351], [9.166, 4.151, 12.561], [10.188, 5.199, 8.82], [9.614, 4.097, 7.782], [1.13, 7.447, 10.392], [8.946, 6.193, 9.104], [3.477, 3.138, 6.745], [10.241, 9.634, 12.408], [4.702, 2.614, 8.827], [5.303, 3.523, 12.558], [8.667, 9.487, 11.786], [3.892, 3.022, 10.1], [4.295, 1.884, 7.443], [8.033, 3.749, 11.501], [2.595, 9.152, 6.397], [4.532, 5.652, 7.757], [8.241, 4.316, 5.449], [0.747, 9.041, 8.316], [2.543, 3.842, 9.804], [1.212, 6.966, 11.958], [8.316, 8.062, 10.868], [1.717, 9.94, 10.638], [8.18, 1.117, 6.411], [0.695, 7.567, 6.038], [9.844, 1.242, 8.42], [0.072, 10.287, 6.217], [0.232, 5.026, 5.568], [3.524, 1.62, 10.892], [2.716, 5.594, 5.982], [6.854, 4.629, 6.263], [5.634, 1.477, 6.63], [7.288, 1.22, 8.821], [5.619, 4.9, 13.326], [9.772, 1.103, 6.769], [1.334, 9.742, 12.2], [5.046, 8.304, 7.21], [3.22, 8.6, 8.94], [4.149, 2.498, 13.211], [7.761, 6.783, 10.033], [6.85, 6.189, 6.773], [1.7, 8.72, 9.556], [0.929, 5.877, 7.997], [10.278, 2.436, 5.97], [2.847, 1.888, 12.342], [7.044, 1.832, 7.325], [6.726, 10.248, 18.873], [3.06, 3.076, 22.538], [5.554, 1.326, 19.456], [1.811, 6.568, 24.125], [5.914, 4.822, 24.549], [1.488, 6.62, 18.854], [2.836, 10.091, 20.342], [0.665, 4.819, 24.551], [1.812, 3.07, 24.125], [1.76, 1.437, 20.136], [8.309, 3.07, 22.539], [4.159, 1.317, 20.951], [1.753, 3.67, 18.593], [9.723, 8.318, 23.021], [7.061, 3.07, 24.125], [4.234, 6.571, 18.836], [2.863, 3.196, 20.314], [0.667, 8.319, 24.545], [4.474, 8.322, 23.02], [5.588, 10.072, 22.735], [4.213, 4.849, 20.829], [5.577, 4.819, 18.888], [9.475, 4.836, 20.931], [0.667, 1.321, 24.548], [8.308, 6.573, 22.538], [9.473, 1.245, 20.795], [4.328, 2.977, 18.921], [5.538, 8.346, 18.854], [3.108, 4.824, 24.497], [8.04, 6.555, 20.372], [0.337, 6.567, 22.735], [1.675, 4.891, 20.831], [4.201, 8.352, 20.809], [1.425, 9.883, 18.762], [8.055, 10.052, 20.439], [6.936, 1.309, 20.91], [0.339, 3.071, 22.734], [3.058, 10.07, 22.537], [6.969, 8.333, 20.534], [9.724, 4.818, 23.022], [9.484, 8.298, 20.92], [5.753, 4.711, 16.992], [0.103, 1.135, 18.883], [10.488, 1.34, 16.95], [8.358, 1.324, 24.496], [1.81, 10.069, 24.122], [0.29, 8.269, 19.36], [1.696, 8.332, 20.768], [4.199, 10.221, 18.866], [9.724, 1.321, 23.021], [5.916, 1.32, 24.55], [7.06, 6.571, 24.124], [8.159, 3.03, 20.409], [3.109, 8.32, 24.495], [2.956, 6.61, 20.407], [3.108, 1.322, 24.49], [7.017, 4.753, 20.459], [8.355, 4.822, 24.493], [4.474, 4.822, 23.022], [6.744, 6.602, 18.81], [8.359, 8.321, 24.497], [8.308, 10.072, 22.539], [0.338, 4.884, 19.363], [5.588, 3.071, 22.736], [3.059, 6.571, 22.538], [5.917, 8.323, 24.548], [6.869, 2.787, 18.822], [0.335, 10.07, 22.735], [9.49, 6.56, 18.892], [4.476, 1.32, 23.019], [7.062, 10.071, 24.126], [5.588, 6.573, 22.734], [5.544, 9.657, 10.658], [9.65, 3.137, 18.993], [9.407, 9.896, 18.88], [8.038, 10.175, 16.589], [2.128, 0.531, 12.943], [7.696, 6.629, 16.434], [10.322, 2.094, 14.386], [8.226, 3.387, 16.677], [5.159, 8.941, 14.449], [2.877, 1.473, 16.983], [3.009, 5.568, 16.664], [5.779, 8.497, 16.938]]}, "structure_after_r2SCAN": {"cell_angstrom": [10.5, 10.5, 30.0], "elements": "Si O Si O Si O Si Si O O O Si O Si O O O Si O O O O Si O Si O O O O Si O O O O O O Si Si Si Si Si O O O O O Si O O O O O O O O O Si O O O Si Si O O O Si O Si O O Si Si O O Hf Hf O O Hf O Hf O O O O Hf Hf O Hf O Hf O O Hf O O O O O Hf O Hf O O O O Hf O O O O Hf O O Hf O O Hf Hf O O Hf O Hf Hf O Hf O O O Hf O O O Hf O O O O O O Hf Hf O Rb O O Rb O Rb Rb Rb Rb Rb Rb O", "tags": "010100001111110111111101100110010010111010000111100000100001010011010010121221122121122112221112211121211111221211112211122212121221221222121222111111111111", "positions_angstrom": [[3.743, 9.258, 7.546], [4.709, 3.946, 11.103], [0.996, 9.025, 6.705], [1.62, 2.984, 12.092], [5.669, 6.847, 7.713], [3.729, 0.395, 7.76], [1.188, 6.043, 6.386], [9.689, 3.949, 6.154], [7.54, 9.77, 12.766], [1.892, 8.227, 12.679], [7.384, 5.345, 11.091], [8.707, 1.352, 9.606], [2.04, 5.539, 11.89], [1.559, 4.247, 11.03], [6.398, 7.084, 9.138], [5.672, 7.242, 12.078], [10.226, 6.583, 12.448], [6.481, 6.107, 12.704], [0.187, 4.58, 10.235], [8.856, 0.106, 10.559], [7.845, 6.306, 13.525], [10.045, 5.473, 14.875], [3.985, 4.706, 6.507], [6.765, 2.913, 12.195], [9.371, 5.639, 13.51], [5.349, 4.508, 5.581], [6.988, 3.467, 7.415], [8.65, 2.799, 10.397], [9.108, 4.196, 12.661], [10.188, 5.199, 8.82], [9.614, 4.097, 7.782], [1.169, 7.4, 10.344], [8.946, 6.193, 9.104], [3.477, 3.138, 6.745], [10.214, 9.541, 12.382], [4.702, 2.614, 8.827], [5.278, 3.508, 12.556], [8.661, 9.469, 11.745], [3.875, 3.005, 10.114], [4.295, 1.884, 7.443], [8.037, 3.744, 11.564], [2.595, 9.152, 6.397], [4.532, 5.652, 7.757], [8.241, 4.316, 5.449], [0.747, 9.041, 8.316], [2.53, 3.824, 9.787], [1.19, 6.935, 11.922], [8.306, 8.063, 10.822], [1.692, 9.913, 10.648], [8.18, 1.117, 6.411], [0.695, 7.567, 6.038], [9.844, 1.242, 8.42], [0.072, 10.287, 6.217], [0.232, 5.026, 5.568], [3.492, 1.616, 10.902], [2.716, 5.594, 5.982], [6.854, 4.629, 6.263], [5.634, 1.477, 6.63], [7.288, 1.22, 8.821], [5.614, 4.864, 13.356], [9.772, 1.103, 6.769], [1.3, 9.704, 12.225], [5.046, 8.304, 7.21], [3.22, 8.6, 8.94], [4.095, 2.513, 13.204], [7.749, 6.757, 10.062], [6.85, 6.189, 6.773], [1.7, 8.711, 9.569], [0.929, 5.877, 7.997], [10.278, 2.436, 5.97], [2.784, 1.864, 12.359], [7.044, 1.832, 7.325], [7.674, 11.113, 19.153], [3.948, 3.84, 22.893], [6.431, 2.094, 19.831], [2.699, 7.332, 24.479], [6.802, 5.587, 24.903], [2.37, 7.362, 19.17], [3.732, 10.808, 20.742], [1.553, 5.583, 24.906], [2.7, 3.835, 24.479], [2.634, 2.164, 20.522], [9.197, 3.834, 22.894], [5.032, 2.082, 21.293], [2.475, 4.3, 18.819], [10.611, 9.083, 23.375], [7.949, 3.835, 24.48], [5.113, 7.386, 19.204], [3.733, 3.897, 20.646], [1.555, 9.083, 24.9], [5.362, 9.087, 23.375], [6.476, 10.836, 23.09], [5.102, 5.568, 21.099], [6.471, 5.553, 19.346], [10.374, 5.596, 21.243], [1.555, 2.085, 24.902], [9.196, 7.338, 22.893], [10.36, 2.068, 21.121], [5.108, 3.653, 19.191], [6.422, 9.096, 19.266], [3.996, 5.588, 24.852], [8.937, 7.345, 20.744], [1.225, 7.331, 23.09], [2.575, 5.6, 21.077], [5.087, 9.103, 21.156], [2.364, 10.618, 19.108], [8.96, 10.862, 20.781], [7.827, 2.092, 21.253], [1.227, 3.835, 23.089], [3.946, 10.834, 22.892], [7.849, 9.148, 20.825], [10.612, 5.583, 23.376], [10.353, 9.059, 21.257], [6.553, 5.469, 17.338], [0.998, 1.977, 19.262], [11.368, 1.994, 17.306], [9.246, 2.088, 24.851], [2.698, 10.833, 24.477], [1.184, 9.036, 19.728], [2.578, 9.057, 21.131], [5.129, 10.929, 19.281], [10.612, 2.086, 23.376], [6.804, 2.085, 24.905], [7.948, 7.336, 24.478], [9.023, 3.843, 20.795], [3.997, 9.085, 24.85], [3.821, 7.354, 20.759], [3.996, 2.087, 24.845], [7.892, 5.566, 20.928], [9.243, 5.586, 24.848], [5.362, 5.586, 23.376], [7.618, 7.314, 19.196], [9.247, 9.086, 24.852], [9.196, 10.837, 22.894], [1.183, 5.635, 19.662], [6.476, 3.836, 23.091], [3.947, 7.336, 22.893], [6.805, 9.088, 24.902], [7.622, 3.696, 19.285], [1.223, 10.834, 23.09], [10.362, 7.342, 19.214], [5.364, 2.085, 23.374], [7.95, 10.835, 24.48], [6.476, 7.337, 23.088], [5.336, 9.634, 11.037], [10.4, 3.923, 19.245], [10.358, 10.692, 19.276], [9.193, 10.662, 16.945], [2.121, 0.481, 12.919], [8.531, 7.208, 16.831], [12.284, 4.096, 16.1], [8.626, 3.704, 16.949], [5.845, 9.135, 14.975], [3.822, 1.661, 17.371], [4.109, 6.437, 17.06], [6.659, 9.226, 17.29]]}, "run_times": ["melt and quench of 2 cells with the learned potential PET-MAD, 64 runs (156 atoms): 2,021 to 5,232 s each on 4 vCPUs (AMD EPYC, Intel Xeon).", "r²SCAN relaxation, 121 runs (156 atoms): 140 to 1,164 s each on 16 vCPUs (AMD EPYC, Intel Xeon).", "HSE06 single point, 4 runs (156 atoms): 389 to 1,005 s each on 16 vCPUs (AMD EPYC, Intel Xeon)."]}